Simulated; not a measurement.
{"reaction": "Ru(PhEt)(tBu-dad) → Ru(tBu-dad) + PhEt", "what": "Loss of PhEt from (1,4-di-tert-butyl-1,4-diazabutadiene)(ethylbenzene)ruthenium as a neutral molecule, in the gas", "ligands": {"PhEt": "ethylbenzene", "tBu-dad": "1,4-di-tert-butyl-1,4-diazabutadiene"}, "about": "Each species is calculated as one uncharged molecule in vacuum, in its lowest form found, whatever its form in a real solid, liquid or vapour. Molecules are chosen to fill series, and some have never been made.", "series": ["Loss of PhEt from Ru(PhEt)Z (Z neutral) as a neutral molecule, in the gas"], "method": {"program": "The DFT code, in Gaussian basis sets, with all electrons and scalar relativity (X2C).", "structures": "Shapes, conformers and spins were searched with the learned potential OrbMol-v2. The lowest few of each spin were then relaxed in PBE0-D3(BJ), which also gave the harmonic vibrations. That used x2c-TZVPPall on C and H, and the energies' basis on other atoms.", "energies": "Single points on those structures, each with a search for lower electronic states, in x2c-TZVPPall (quadruple zeta from K on) with added diffuse functions, and with no counterpoise correction. Open shells are unrestricted, and so is a singlet where that lowers it. Each species has the spin that is lowest in ωB97M-V, which is the main method. ωB97M(2) is a double hybrid. Its second-order term can fail badly for a partly filled d shell, above all in the first row.", "thermal_terms": "An ideal gas at 1 bar, of rigid rotors with PBE0-D3(BJ)'s unscaled harmonic vibrations. The entropy of modes under about 100 cm⁻¹ is damped by Grimme's formula. Only one conformer counts, so entropies and free energies of floppy molecules are rough. All the methods share these terms, and the spin–orbit shift.", "charges_and_bond_orders": "Intrinsic charges and spin populations come from the DFT code's own form of intrinsic atomic orbitals, and bond orders are Wiberg–Mayer indices in similar orbitals.", "spin_orbit_coupling": "Its shift is that of self-consistent two-component PBE0, in a triple-zeta basis with spin–orbit core potentials on heavy atoms. A light degenerate radical has its first-order lowering instead, and a free F, Cl or Br atom has its hydride's shift plus that lowering (an atom's from the DFT code's built-in PBE atom)."}, "check_against_measurements": "This reaction counts as unchecked, as the check had too few cases like it. On 25 measured binding enthalpies of neutral ligands (mostly CO on transition metals, and amines and ethers on group 13), ωB97M-V is off by a mean of 13 kJ/mol (12%), and misses the marks that were set beforehand.", "check_of_the_search": "Of 139 random reactions that were searched again, with 2.5 times the effort and other random starts, 0 of 263 species and 2 of 32 saddles came out over 4 kJ/mol lower. The largest fall in a barrier was 41 kJ/mol (13%). The reaction enthalpies moved by a mean of 0.1 kJ/mol (0.04%). That leaves out 1 whose repeat hadn't ended.", "doubts": ["Some of these results are doubtful; see the notes after them."], "products_less_reactants": {"enthalpy_at_298_K_kJ_per_mol": {"ωB97M-V": 279.5, "PBE0-D3(BJ)": 279.5, "r²SCAN-D4": 288.5, "ωB97M(2)": 360.8}, "agreement": "The 4 values agree on its sign. They span 81 kJ/mol, or 29% of ωB97M-V's.", "its_parts_kJ_per_mol": {"ωB97M-V electronic energy": 296.0, "spin–orbit shift": -1.9, "PBE0-D3(BJ) zero-point energy": -19.7, "heating to 298 K": 5.2}, "PBE0-D3(BJ)_entropy_at_298_K_J_per_mol_K": 248, "ωB97M-V_Gibbs_energy_at_1_bar_kJ_per_mol": {"298 K": 206, "500 K": 158, "700 K": 111}, "D3(BJ)_dispersion's_part_of_PBE0's_value_kJ_per_mol": 35.1}, "the_broken_bond_in_PBE0-D3(BJ)": {"ligand": "PhEt", "binds": "by 6 of its 6 possible donor atoms", "distances_Å": {"Ru–C": [2.196, 2.198, 2.198, 2.214, 2.217, 2.221]}, "sum_of_those_bonds'_orders": 2.01, "ligand's_intrinsic_charge_e": -0.22, "ligand's_Bader_charge_e": -0.24, "electronic_energy_to_part_the_unrelaxed_fragments_kJ_per_mol": 363, "their_relaxation_afterwards_kJ_per_mol": {"the rest": -55, "the ligand": -11}}, "ceilings_on_the_rate": {"method": "A rough ceiling, as no path was searched: the equilibrium constant, times the rate at which the two products would rejoin if every collision of hard spheres 5 Å across did so, and at most kT/h. A barrier to rejoining, a change of spin or the need to line up makes the real rate lower, perhaps by powers of ten. It's the forward rate alone, in the high-pressure limit, so a small molecule at a reactor's pressure can be far slower, and a surface far faster. The rates aren't checked against measurements, and an error of 10 kJ/mol changes one 8-fold at 300 °C. The methods share their entropies, whose error can be tenfold too, and isn't in the spread.", "200 °C": {"log10_of_the_rate_per_s": {"ωB97M-V": -8.5, "PBE0-D3(BJ)": -8.4, "r²SCAN-D4": -9.4, "ωB97M(2)": -17.4}, "spread_across_methods_in_powers_of_ten": 9.0, "in_ωB97M-V": {"set_by": "the products' parting", "ΔH_kJ_per_mol": 278, "log10_of_the_prefactor_of_exp(−ΔH/RT)_per_s": 22.3}}, "300 °C": {"log10_of_the_rate_per_s": {"ωB97M-V": -3.2, "PBE0-D3(BJ)": -3.2, "r²SCAN-D4": -4.0, "ωB97M(2)": -10.6}, "spread_across_methods_in_powers_of_ten": 7.4, "in_ωB97M-V": {"set_by": "the products' parting", "ΔH_kJ_per_mol": 277, "log10_of_the_prefactor_of_exp(−ΔH/RT)_per_s": 22.0}}, "400 °C": {"log10_of_the_rate_per_s": {"ωB97M-V": 0.4, "PBE0-D3(BJ)": 0.4, "r²SCAN-D4": -0.3, "ωB97M(2)": -5.9}, "spread_across_methods_in_powers_of_ten": 6.3, "in_ωB97M-V": {"set_by": "the products' parting", "ΔH_kJ_per_mol": 276, "log10_of_the_prefactor_of_exp(−ΔH/RT)_per_s": 21.8}}}, "species": [{"species": "Ru(PhEt)(tBu-dad)", "name": "(1,4-di-tert-butyl-1,4-diazabutadiene)(ethylbenzene)ruthenium", "formula": "C18H30N2Ru", "spin": "singlet", "⟨S²⟩_in_ωB97M-V": 0.054, "spins_tried": ["singlet", "triplet", "quintet"], "starts_relaxed": {"by the learned potential": 62, "by DFT, until clearly higher": 7}, "in_PBE0-D3(BJ)": {"bonds_to_the_centre": [{"ligand": "PhEt", "count": 1, "binds": "by 6 of its 6 possible donor atoms", "distances_Å": {"Ru–C": [2.196, 2.198, 2.198, 2.214, 2.217, 2.221]}, "sum_of_those_bonds'_orders": 2.01, "ligand's_intrinsic_charge_e": -0.22}, {"ligand": "tBu-dad", "count": 1, "binds": "by 2 of its 2 possible donor atoms", "distances_Å": {"Ru–N": [2.012, 2.014]}, "sum_of_those_bonds'_orders": 1.56, "ligand's_intrinsic_charge_e": -0.37}], "angles_degrees": {"N–Ru–N": [79], "N–Ru–PhEt": [140, 141]}, "centre's_charge_e": {"intrinsic": 0.59, "Bader": 0.82}, "centre's_intrinsic_spin_population": 0.0, "dipole_moment_D": 1.03, "highest_filled_level_eV": -4.37, "orbital_gap_eV": 3.59, "zero_point_energy_kJ_per_mol": 1183.7, "entropy_at_298_K_J_per_mol_K": 634, "strongest_harmonic_infrared_bands_[cm⁻¹,km/mol]": [[1248, 186], [1597, 89], [3053, 98], [3061, 94], [3132, 183]], "atoms_Å": "Ru 0.000 0.000 0.000; C 2.982 -2.129 0.733; C 2.207 -2.548 -0.506; C 0.818 -1.981 -0.584; C 0.348 -1.325 -1.744; C -0.949 -0.776 -1.823; C -1.843 -0.940 -0.744; C -1.413 -1.660 0.387; C -0.094 -2.141 0.487; H 3.062 -1.042 0.780; H 3.986 -2.558 0.724; H 2.489 -2.460 1.648; H 2.759 -2.256 -1.402; H 2.132 -3.641 -0.543; H 1.034 -1.175 -2.567; H -1.251 -0.219 -2.698; H -2.837 -0.516 -0.782; H -2.082 -1.777 1.227; H 0.228 -2.633 1.395; C 2.605 3.257 -1.668; C 1.949 1.874 -1.660; C 3.070 0.845 -1.762; C 1.038 1.819 -2.883; N 1.152 1.592 -0.439; C 1.203 2.514 0.536; C 0.474 2.252 1.660; N -0.212 1.099 1.672; C -1.050 0.831 2.867; C -2.518 0.841 2.446; C -0.899 1.874 3.977; C -0.648 -0.509 3.478; H 3.137 3.374 -2.613; H 3.335 3.375 -0.867; H 1.869 4.060 -1.599; H 2.675 -0.165 -1.743; H 3.637 0.984 -2.686; H 3.754 0.953 -0.919; H 1.601 2.077 -3.782; H 0.608 0.833 -3.024; H 0.218 2.531 -2.770; H 1.779 3.420 0.447; H 0.457 2.944 2.486; H -3.161 0.575 3.288; H -2.705 0.148 1.630; H -2.796 1.838 2.101; H 0.127 1.936 4.344; H -1.534 1.575 4.813; H -1.222 2.867 3.660; H -0.795 -1.332 2.789; H 0.408 -0.487 3.755; H -1.237 -0.704 4.377"}}, {"species": "Ru(tBu-dad)", "name": "(1,4-di-tert-butyl-1,4-diazabutadiene)ruthenium", "formula": "C10H20N2Ru", "spin": "triplet", "⟨S²⟩_in_ωB97M-V": 2.008, "spins_tried": ["singlet", "triplet", "quintet", "septet"], "electronic_energies_of_other_low_spins_over_this_one_kJ_per_mol": {"broken-symmetry singlet (a mixture of spins, with ⟨S²⟩ = 0.52 in ωB97M-V)": {"ωB97M-V": 2.9, "PBE0-D3(BJ)": -0.9, "r²SCAN-D4": -9.6, "ωB97M(2)": -12.5}}, "starts_relaxed": {"by the learned potential": 160, "by DFT, until clearly higher": 6}, "in_PBE0-D3(BJ)": {"bonds_to_the_centre": [{"ligand": "tBu-dad", "count": 1, "binds": "by 2 of its 2 possible donor atoms", "distances_Å": {"Ru–N": [1.898, 1.899]}, "sum_of_those_bonds'_orders": 1.97, "ligand's_intrinsic_charge_e": -0.39}], "angles_degrees": {"N–Ru–N": [83]}, "centre's_charge_e": {"intrinsic": 0.39, "Bader": 0.59}, "centre's_intrinsic_spin_population": 1.39, "dipole_moment_D": 1.16, "highest_filled_level_eV": -3.92, "orbital_gap_eV": 2.62, "zero_point_energy_kJ_per_mol": 751.1, "entropy_at_298_K_J_per_mol_K": 532, "strongest_harmonic_infrared_bands_[cm⁻¹,km/mol]": [[1261, 291], [1371, 55], [1413, 74], [3048, 125], [3129, 189]], "atoms_Å": "Ru 0.000 0.000 0.000; C -0.625 -1.221 3.670; C -1.425 -0.727 2.467; C -1.351 0.795 2.381; C -2.880 -1.175 2.571; N -0.828 -1.191 1.226; C -0.690 -2.515 0.892; C -0.013 -2.744 -0.261; N 0.453 -1.615 -0.888; C 1.112 -1.623 -2.183; C 0.177 -2.159 -3.264; C 2.399 -2.441 -2.134; C 1.435 -0.156 -2.456; H -0.640 -2.310 3.722; H -1.041 -0.831 4.601; H 0.415 -0.900 3.586; H -0.303 1.114 2.260; H -1.727 1.275 3.287; H -1.947 1.160 1.536; H -2.951 -2.263 2.613; H -3.345 -0.773 3.474; H -3.444 -0.832 1.702; H -1.100 -3.297 1.518; H 0.161 -3.729 -0.675; H -0.743 -1.573 -3.290; H 0.651 -2.117 -4.247; H -0.091 -3.198 -3.062; H 2.925 -2.394 -3.090; H 2.186 -3.490 -1.920; H 3.058 -2.063 -1.351; H 2.129 0.230 -1.699; H 1.895 -0.013 -3.435; H 0.508 0.440 -2.446"}}, {"species": "PhEt", "name": "ethylbenzene", "formula": "C8H10", "smiles": "CCc1ccccc1", "spin": "singlet"}], "notes_on_the_results": {"doubts": ["The reaction energy by ωB97M(2) lies 72 kJ/mol outside the range of ωB97M-V, PBE0-D3(BJ) and r²SCAN-D4. Either side may be wrong, as where one determinant describes a species badly.", "The DFT code warned of Ru(PhEt)(tBu-dad) in r²SCAN-D4 (changed spin), so that method's value is less sure.", "The methods disagree on the spin of Ru(tBu-dad): the broken-symmetry singlet (a mixture of spins, with ⟨S²⟩ = 0.52 in ωB97M-V) is lower in r²SCAN-D4 and ωB97M(2). Every value is for the triplet."]}, "run_times": ["search over shapes, conformers and spins, with the learned potential OrbMol-v2, 3 runs (18 to 51 atoms): 34 to 1,004 s each on 4 vCPUs (AMD EPYC).", "PBE0-D3(BJ) relaxations and vibrations, in the DFT code (51 atoms): 2,256 s on 32 vCPUs (AMD EPYC).", "single points in four functionals, with PBE0's charges and bond orders, in the DFT code (51 atoms): 1,266 s on 32 vCPUs (Intel Xeon).", "PBE0-D3(BJ) relaxations and vibrations, in the DFT code (33 atoms): 2,494 s on 16 vCPUs (AMD EPYC).", "single points in four functionals, with PBE0's charges and bond orders, in the DFT code, 2 runs (33 atoms): 412 to 610 s each on 16 vCPUs (AMD EPYC).", "PBE0-D3(BJ) relaxations and vibrations, in the DFT code (18 atoms): 66 s on 8 vCPUs (AMD EPYC).", "single points in four functionals, with PBE0's charges and bond orders, in the DFT code (18 atoms): 55 s on 8 vCPUs (AMD EPYC).", "PBE0 single points without and with spin–orbit coupling, in the DFT code, 2 runs (33 to 51 atoms): 109 to 226 s each on 16 vCPUs (AMD EPYC).", "PBE0 single points without and with spin–orbit coupling, in the DFT code (18 atoms): 8 s on 4 vCPUs (AMD EPYC).", "PBE0-D3(BJ) single points of the two unrelaxed fragments, in the DFT code (33 atoms): 64 s on 16 vCPUs (AMD EPYC)."]}